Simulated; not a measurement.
{"formula": "BaHgSiSe4", "space_group": "Ama2", "property": "electric field gradients and quadrupole couplings", "method": {"name": "r²SCAN+rVV10", "program": "dft", "known_error": "These runs use's own PAW data, which differ from the ground state's."}, "notes": ["The gradients are for atoms at rest. Vzz is the tensor's principal value of largest size. A coupling is the size of eQVzz/h, for the isotope's tabulated quadrupole moment Q (Stone, IAEA, INDC(NDS)-0833, 2021). A site's number counts its element's sites in the structure's order.", "Spin–orbit coupling is left out, which can move the gradients at and beside Hg. In our tests it moved some heavy elements' by next to nothing, and Bi's in Bi₂Se₃ by over half.", "We haven't compared a gradient at Hg with measurement, so the known error doesn't cover it.", "The remaining notes are on the crystal's structure and ground state.", "The gap in r²SCAN+rVV10 is typically 20 to 30% too narrow, by our tests."], "caution": "Some of these results are doubtful; see the notes after them.", "values": {"sites": {"Ba": {"Vzz_1e21_V_per_m2": 5.43, "asymmetry": 0.75, "isotope": "137Ba", "quadrupole_coupling_size_MHz": 31.0, "highest_NQR_line_MHz": 16.9}, "Hg": {"Vzz_1e21_V_per_m2": -23.2, "asymmetry": 0.45, "Vzz_axis": "towards a neighbouring Se", "isotope": "201Hg", "quadrupole_coupling_size_MHz": 217, "highest_NQR_line_MHz": 112}, "Si": {"Vzz_1e21_V_per_m2": -0.93, "asymmetry": 0.77}, "Se1": {"Vzz_1e21_V_per_m2": -28.4, "asymmetry": 0.71}, "Se2": {"Vzz_1e21_V_per_m2": 25.4, "asymmetry": 0.54}, "Se3": {"Vzz_1e21_V_per_m2": -23.8, "asymmetry": 0.81}}}, "structure": {"cell": {"a": 11.198, "b": 10.959, "c": 6.669}, "sites": [["Ba", "4a", 0, 0, 0], ["Hg", "4b", 0.25, 0.171, 0.4292], ["Si", "4b", 0.25, 0.2842, 0.9775], ["Se", "4b", 0.25, 0.1045, 0.796], ["Se", "4b", 0.25, 0.4355, 0.75], ["Se", "8c", 0.0857, 0.2764, 0.1812]], "relaxed_in": "r²SCAN+rVV10", "starting_structure": "a guess, made by putting other elements into another crystal's structure, and relaxing or resizing it with learned potentials"}, "ground_state": {"method": "r²SCAN+rVV10", "program": "dft", "energy_above_hull_meV_per_atom": 0, "magnetic_order": "none"}, "notes_on_the_results": {"notes": ["Where the asymmetry is near 1, Vzz's sign and axis say little."]}, "run_times": {"this_property": ["r²SCAN+rVV10 single point with electric field gradients (14 atoms, 108 k-points): 91 s on 4 vCPUs (Intel Xeon)."]}}